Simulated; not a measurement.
{"formula": "Zr4SnGeC2", "space_group": "P-6m2", "property": "orbital make-up of the electronic states", "method": {"name": "r²SCAN, with Löwdin's projections of the states", "program": "our DFT code", "known_error": "In our tests on 61 crystals, our DFT code and VASP agreed within 0.05 eV on a centre and 1 point on a share nine times in ten, but another choice of orbitals often changes a share by 10 to 60% of itself, and typically moves a centre by 0.1 eV, or by 0.3 for an early metal's d and 0.7 for a metal's p."}, "notes": ["Our DFT code projects the states on free atoms' orbitals, made orthogonal by Löwdin's method, and our own script averages over energy, so counts and shares are approximate.", "A shell's centre is the mean energy of the middle 80% of its filled states, over all its element's atoms, and its marks are the means around their 10% and 90% points. Its count includes its share of the bonds, so a formally empty shell has one too.", "Energies are from the Fermi level, and states are counted down to −17 eV. A shell may have gaps between its marks, so its centre is a mean and needn't be a level. Weight in a distant band can pull a mark far out, and the centre too.", "Densities of states are of both spins, and are converged to about 5%, except beside narrow peaks and in dips. Those at the Fermi level are averaged over about 0.1 eV, so beside a steep edge they take in its tail.", "The rest of the states lies in shells that aren't named, such as most elements' outer s, or in no orbital, as between the atoms. Most metals' empty p shells aren't projected on, so their neighbours' counts and shares take in part of that weight.", "These states are calculated without spin–orbit coupling, which would split Sn 5p."], "structure": {"cell": {"a": 3.362, "c": 14.15}, "sites": [["Zr", "2g", 0, 0, 0.3492], ["Zr", "2h", "1/3", "2/3", 0.1711], ["Sn", "1a", 0, 0, 0], ["Ge", "1d", "1/3", "2/3", 0.5], ["C", "2i", "2/3", "1/3", 0.2599]], "relaxed_in": "r²SCAN", "starting_structure": "a calculated one from the Open Quantum Materials Database"}, "values": {"filled_shells": {"Zr 4d": {"electrons_per_atom": 2.9, "centre_eV": null, "lower_mark_eV": null, "upper_mark_eV": -0.6}, "Sn 5s": {"electrons_per_atom": 1.4, "centre_eV": -7.64, "lower_mark_eV": -9.8, "upper_mark_eV": -3.8}, "Sn 5p": {"electrons_per_atom": 2.8, "centre_eV": -2.99, "lower_mark_eV": null, "upper_mark_eV": -1.4}, "Ge 4s": {"electrons_per_atom": 1.5, "centre_eV": -8.63, "lower_mark_eV": -10.0, "upper_mark_eV": -5.6}, "Ge 4p": {"electrons_per_atom": 2.8, "centre_eV": -2.66, "lower_mark_eV": -5.4, "upper_mark_eV": -1.1}, "C 2p": {"electrons_per_atom": 3.3, "centre_eV": -3.38, "lower_mark_eV": -4.6, "upper_mark_eV": -2.4}}, "states_at_the_fermi_level_per_eV_per_atom": 0.31, "mean_states_per_eV_per_atom_in_ranges_from_the_fermi_level": {"−1.5 to 0 eV": 0.32, "−0.3 to 0 eV": 0.34, "0 to 0.3 eV": 0.36, "0 to 1.5 eV": 0.45}, "shares_at_the_fermi_level_percent": {"Zr 4d": 74, "Ge 4p": 12, "Sn 5p": 5, "C 2p": 3, "Ge 4s": 1, "the rest": 5}, "states_at_the_fermi_level_per_eV_per_atom_of_its_element": {"Zr 4d": 0.46, "Sn 5s": 0.011, "Sn 5p": 0.13, "Ge 4s": 0.013, "Ge 4p": 0.3, "C 2p": 0.04}}, "ground_state": {"method": "r²SCAN", "program": "our DFT code", "energy_above_hull_meV_per_atom": 41, "magnetic_order": "none"}, "notes_on_the_results": {"notes": ["Part of Zr 4d lies far down, among the s bands, which pull its lower mark down to −7.7 eV, and can pull its centre too, which comes out at −2.81 eV, so neither is given as a value.", "Part of Sn 5p lies far down, among the s bands, which pull its lower mark down to −6.9 eV, so that isn't given as a value.", "Within 1.5 eV of the Fermi level the density of states, per eV and atom and averaged over about 0.1 eV, is highest (0.62) at +0.90 eV. Within 1.5 eV of the Fermi level it is lowest (0.24) at −0.75 eV."]}, "run_times": {"this_property": ["Our DFT code, r²SCAN single point with density of states (8 atoms, 432 k-points, 2,420-point k-mesh for the density of states): 53 s on 4 vCPUs (AMD EPYC)."]}}